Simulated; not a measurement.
{"formula": "EuAu5", "space_group": "P6/mmm", "property": "relaxed structure and formation energy", "method": {"name": "r²SCAN", "program": "our DFT code", "known_error": "On alloys and other crystals with few anions or none in our tests, it missed measured formation enthalpies by 0.05 eV per atom and volumes by 1.5% on average. Its competing phases and elements may have used one too. Put on one zero, their energies agreed within 0.13 meV per atom in nine of ten, but about one magnetic run in fifty ended in another state."}, "notes": ["A learned potential took the relaxation's first steps, and DFT finished it. No distortion of lower symmetry was looked for, except any that an order of spins or orbitals brings, so the crystal may be unstable against one.", "The hull is built from a list of measured and predicted phases of these elements, in the same method. Most of those were relaxed by a learned potential and then loosely by DFT, which in a few left the potential's cell as it was.", "In our tests the cohesive energies of 22 transition metals missed by 0.4 eV per atom on average, and a compound carries its elements' errors in proportion.", "The states at the Fermi level are averaged over about 0.1 eV.", "A label such as Au1 counts that element's sites, in the structure's order.", "The formation energy is relative to distorted bcc Eu (antiferromagnetic in r²SCAN) and fcc Au.", "r²SCAN puts Eu's filled 4f levels too high, which narrows the gap of a compound of divalent Eu or closes it, and its volume can be 5% too small.", "r²SCAN can choose the wrong magnetic order in a metal."], "caution": "Some of these results are doubtful; see the notes after them.", "values": {"formation_energy_eV_per_atom": -0.474, "energy_above_hull_meV_per_atom": 4, "cohesive_energy_eV_per_atom": 3.69, "band_gap_eV": 0.0, "states_at_fermi_level_per_eV_per_atom": 0.41, "unenhanced_sommerfeld_coefficient_mJ_per_K2_per_mol_of_atoms": 0.96, "density_g_per_cm3": 14.97, "volume_Å3_per_atom": 21.01, "magnetic_order": "ferromagnetic", "kind_of_order_is_decided_in_this_method": true, "net_moment_μB_per_formula_unit": 7.06, "formation_energy_with_spin_orbit_eV_per_atom": -0.487, "band_gap_with_spin_orbit_eV": 0.0, "states_at_fermi_level_with_spin_orbit_per_eV_per_atom": 0.57, "dimensions_of_bonding": 3, "is_polar": false, "nearest_neighbours_Å": {"Au–Au": 2.8, "Eu–Au": 3.23}, "neighbours": {"Eu": "18 Au (6 at 3.23 and 12 at 3.64 Å)", "Au1": "9 Au (6 at 2.83 and 3 at 3.23 Å) and 3 Eu at 3.23 Å", "Au2": "8 Au (4 at 2.80 and 4 at 2.83 Å) and 4 Eu at 3.64 Å [icosahedron]"}, "lowest_mixture_of_other_formulas": [{"formula": "EuAu6", "space_group": "C2/c", "share_of_atoms": 0.778, "formation_energy_eV_per_atom": -0.421, "structure_is_by_analogy": true}, {"formula": "EuAu3", "space_group": "Cmcm", "share_of_atoms": 0.222, "formation_energy_eV_per_atom": -0.678, "structure_is_by_analogy": true}], "energy_above_that_mixture_meV_per_atom": 4}, "measured": ["Measured at an unlisted temperature: a = 5.576 Å and c = 4.575 Å (Palenzona, Journal of the Less Common Metals, 1984; COD 1510555). The relaxed volume is 2.3% larger.", "The measured magnetic order is ferromagnetic, at low temperature (quoted by Matsuda et al., Philosophical Magazine, 2020).", "The measured net moment is 7 μB per formula unit, at 2 K, by magnetisation measurements, on a single crystal (Matsuda et al., Philosophical Magazine, 2020).", "The measured Curie temperature is 13 K (quoted by Matsuda et al., Philosophical Magazine, 2020).", "The measured direction of the moments is along c, at 2 K, by magnetisation measurements, on a single crystal (Matsuda et al., Philosophical Magazine, 2020).", "A real order can be non-collinear, or repeat over a longer distance than any of the few arrangements that are calculated.", "A measured moment includes the orbital part, which a calculation without spin–orbit coupling leaves out.", "Measured: net moment 1.17 μB/atom (at 2 K, by magnetisation measurements, on a single crystal).", "Measured: volume 20.53 Å³/atom (diffraction)."], "structure": {"cell": {"a": 5.6, "c": 4.642}, "sites": [["Eu", "1a", 0, 0, 0], ["Au", "2c", "1/3", "2/3", 0], ["Au", "3g", 0.5, 0, 0.5]], "relaxed_in": "r²SCAN", "before_relaxation": {"source": "a measured one from the Crystallography Open Database", "space_group": "P6/mmm", "cell": {"a": 5.576, "c": 4.575}, "sites": [["Eu", "1a", 0, 0, 0], ["Au", "2c", "1/3", "2/3", 0], ["Au", "3g", 0.5, 0, 0.5]]}}, "notes_on_the_results": {"notes": ["The values with spin–orbit coupling rest on a further run, with no atom moved and the spins started along c. All the others leave it out. In our tests on six compounds, our DFT code and VASP differed by 0.01 eV per atom on average in the coupling's effect on the formation energy. The coupling's change in the states at the Fermi level is so large that it may come from a sharp peak in the density of states, and is then unreliable.", "Another structure of this formula, one built by analogy with a form of CaAu₅, in space group F-43m, lies 3 meV per atom below the crystal, which counts as a tie, and its volume is about 4% smaller.", "The relaxed crystal is itself among the listed phases, one from the Materials Project, and the Materials Project or the COD lists a sample in its space group."]}, "run_times": {"relaxation_and_ground_state": ["Our DFT code, r²SCAN single point, 8 runs (spin-polarised): from 9 s (6 atoms, 80 k-points) to 30 s (6 atoms, 972 k-points) on 4 vCPUs (AMD EPYC), summing to 2.2 min.", "Our DFT code, r²SCAN single point, 3 runs (12 atoms, spin-polarised): from 13 s (216 k-points, light settings) to 19 s (486 k-points) on 16 vCPUs (AMD EPYC), summing to 46 s.", "Our DFT code, r²SCAN relaxation, 4 runs (spin-polarised): from 12 s (6 atoms, 972 k-points, 4 steps) to 25 s (12 atoms, 486 k-points, 4 steps) on 16 vCPUs (AMD EPYC), summing to 68 s.", "Our DFT code, r²SCAN single point with band energies (6 atoms, 972 k-points, bands at 152 k-points, spin-polarised): 14 s on 16 vCPUs (AMD EPYC).", "Our DFT code, r²SCAN single point with density of states (6 atoms, 175 k-points, 1,400-point k-mesh for the density of states, spin-polarised): 22 s on 4 vCPUs (AMD EPYC).", "Our DFT code, r²SCAN+SOC single point with density of states (6 atoms, 175 k-points, 1,400-point k-mesh for the density of states): 59 s on 16 vCPUs (AMD EPYC).", "Together these used 60 vCPU-minutes."]}}